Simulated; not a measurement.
{"formula": "Ba3ZnFe2O9", "space_group": "P-3m1", "property": "Bader charges", "method": {"name": "r²SCAN+U (U = 2.5 eV on Fe), with Bader's analysis of the density", "program": "our DFT code", "known_error": "In our tests on over 100 crystals, our DFT code's and VASP's mean charges of an element differed by 0.01 e in the median, and by about 0.3 e at most, in perchlorates, where our DFT code's match a calculation with all the electrons."}, "notes": ["A Bader charge is not an oxidation state: in a salt it's usually smaller, and in an alloy it also counts how the atoms share the space.", "Our own script averages the atoms' charges, and gives any maximum of the density on a bond between two like atoms of a non-metal or metalloid to those atoms.", "Electrons between the atoms, as in an electride, count as an atom's unless the density has a maximum there.", "The remaining notes are on the crystal's structure and ground state.", "r²SCAN+U can choose the wrong magnetic order, or give one to a crystal that really has none."], "caution": "The crystal's structure or ground state is in some doubt; see the notes after the results.", "structure": {"cell": {"a": 5.614, "c": 6.894}, "sites": [["Ba", "1a", 0, 0, 0], ["Ba", "2d", "1/3", "2/3", 0.3326], ["Zn", "1b", 0, 0, 0.5], ["Fe", "2d", "1/3", "2/3", 0.8293], ["O", "3e", 0.5, 0, 0], ["O", "6i", 0.1743, 0.8257, 0.6777]], "relaxed_in": "r²SCAN+U (U = 2.5 eV on Fe)", "starting_structure": "a calculated one from the Alexandria database"}, "values": {"mean_charges_e": {"Ba": 1.59, "Zn": 1.43, "Fe": 1.93, "O": -1.12}, "mean_basin_volumes_Å3": {"Ba": 20.1, "Zn": 8.4, "Fe": 6.8, "O": 11.8}}, "ground_state": {"method": "r²SCAN+U", "program": "our DFT code", "energy_above_hull_meV_per_atom": 84, "magnetic_order": "ferromagnetic"}, "notes_on_the_results": {"notes": ["The remaining notes are on the crystal's structure and ground state.", "The crystal comes out as a metal with its U, which suits insulators: a U favours moments, and an order of charges or orbitals that would open a gap can be missed."]}, "run_times": {"this_property": ["Our DFT code, r²SCAN+U single point with Bader charges (15 atoms, 525 k-points, spin-polarised): 27 s on 16 vCPUs (AMD EPYC)."]}}